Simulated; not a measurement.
{"material": "amorphous SiO₂/largely crystalline HfO₂ with an oxide layer of 75% Dy and 25% Na", "family": "dipole layers between amorphous silica and largely crystalline hafnia", "design": {"dopant": "Na", "codopant": "Dy", "share": 75}, "added_cations_1e14_per_cm2": {"Dy": 5.44, "Na": 1.81}, "method": "Learned potentials made this structure. NEP89 quenched the two films, and PET-MAD relaxed them, and then, with every mass set to 25 u, melted the middle of the stack at 5000 K, held it at 3200 K for 4.5 ps, cooled it to 1400 K in 9 ps and then to 100 K, and relaxed it. r²SCAN in our DFT code at 500 eV (PAW, Γ point, dipole correction) then relaxed it for up to 12 steps, towards 0.12 eV/Å. Atoms tagged 0 stayed where the potentials put them, and those tagged 2 moved as one body. The undoped stacks' and crystalline oxides' values were calculated beforehand in our DFT code, with the same PAW files. A threshold shift is the vacuum step of a blank, which is the same stack with a layer of HfO₂, less this stack's. The learned potential is poor for open 4f shells, so it melted Y in place of Dy, and only the DFT relaxation tells the two apart. There Dy is trivalent, with its 4f electrons held in the core, so their levels are left out of the gap.", "check_against_measurements": "This method missed its check: for six elements, differences between mean shifts were 0.32 V off, where 0.25 was allowed and predicting no change gives 0.44. That supports a large change's direction, and not its size. The other quantities are unchecked. Measured with Dy alone, in other stacks: about −0.25 V from a 1 nm cap, of which an unknown share reached the interface (Van Elshocht et al., Journal of Vacuum Science and Technology B 27, 209, 2009). No measured shift was compared for Na.", "limits": "There is no silicon channel, gate metal or fixed charge, and the layer was put at the interface by hand. The potentials have no explicit long-range electrostatics. PET-MAD's energies favour large dipoles more than r²SCAN's do, so it probably exaggerates differences between layers. The slab's free faces can set its gap. The melt's height is fixed by an assumed volume for each oxide, which the added thickness mostly repeats.", "note": "This is one small glass. Its step scatters from glass to glass by 0.6 to 1.2 V, depending on the layer, so only the mean of many is a prediction. A state's shares are as our DFT code divides it among the atoms, and another division would give other shares.", "caution": "Some of these results are doubtful; see the notes after them.", "zero_of_the_shifts": "The blank only adds HfO₂ to HfO₂, which should shift nothing, yet its vacuum step lies 0.26 ± 0.05 V from that of the stack with no layer, for an unknown cause. So the zero of these shifts is unsure by about that much, and those from the blank were mostly more negative than the measured ones.", "threshold_shift_of_all_cells_V": {"mean": -0.84, "standard_error": 0.089, "cells": 127, "mean_from_the_stack_with_no_layer": -0.579}, "r2SCAN": {"vacuum_step_hafnia_less_silica_eV": -0.594, "slab_gap_eV": 3.901, "highest_filled_state_shares": {"Si": 0.0, "O": 0.93, "Hf": 0.01, "Na": 0.01, "Dy": 0.04}, "lowest_empty_state_shares": {"Si": 0.0, "O": 0.4, "Hf": 0.59, "Na": 0.0, "Dy": 0.01}, "threshold_shift_V": -0.934, "largest_force_left_eV_per_angstrom": 0.111, "dopants": {"Dy": {"effective_coordination_number": 5.03, "oxygen_bond_angstrom": 2.257, "share_of_its_oxygens_on_Si": 0.36, "share_of_its_oxygens_on_Hf": 0.56}, "Na": {"effective_coordination_number": 4.72, "oxygen_bond_angstrom": 2.493, "share_of_its_oxygens_on_Si": 0.73, "share_of_its_oxygens_on_Hf": 0.27}}, "Si_O_Si_bridges": 44, "oxygens_on_one_Si": 8, "O_O_bonds": 0}, "structure_from_the_learned_potentials": {"cell_angstrom": [10.5, 10.5, 29.0], "elements": "Si O O O O O O O O O Si O Si O O Si Si Si O O O O Si O O O O O Si O O Si O O O Si Si O O O O O O O O Si O Si O O Si Si Si O Si Si Si Si O O Si O O Si O O O Si O O Si O O O Hf Hf Hf O O Hf Hf O O O O Hf O O O Hf O O Hf O O O Hf O O Hf Hf Hf O Hf O O O O Hf O Hf O O O Hf Hf O O O O Hf O Hf O Hf O O O O Hf O O O O O O O Hf O O O O Hf Hf Na Dy Na Dy Dy O O O O O O O O Dy Dy O Dy O", "tags": "101111111000101100001001001001001111110001001000101111111000110011000111211211111111222211121212121221211221222221112122212122121222112111211222111111111111111111", "positions_angstrom": [[6.609, 4.544, 11.999], [1.604, 3.578, 8.625], [9.1, 1.609, 9.571], [1.134, 1.861, 10.489], [7.634, 5.819, 12.092], [7.894, 9.795, 9.899], [7.147, 0.46, 12.188], [5.8, 4.767, 10.558], [5.25, 10.342, 10.658], [5.848, 6.997, 8.988], [1.526, 3.075, 7.092], [8.261, 9.441, 5.361], [8.095, 1.702, 12.624], [1.726, 1.472, 7.027], [9.445, 7.753, 12.024], [0.347, 7.95, 12.868], [8.939, 3.014, 6.007], [4.393, 4.19, 7.034], [9.164, 0.213, 7.484], [5.529, 4.785, 5.976], [3.622, 1.887, 9.582], [5.599, 0.946, 6.189], [9.341, 0.075, 5.866], [0.879, 9.467, 12.672], [7.541, 5.536, 7.545], [2.897, 3.779, 6.428], [3.113, 1.879, 12.706], [0.413, 10.182, 5.604], [8.28, 0.438, 8.804], [1.457, 6.822, 12.306], [4.138, 5.215, 8.267], [7.196, 8.347, 5.993], [3.709, 6.314, 10.586], [6.884, 8.312, 11.649], [0.121, 10.063, 10.038], [10.267, 1.072, 10.554], [1.467, 9.339, 9.478], [5.684, 4.672, 13.319], [1.435, 9.415, 7.844], [3.192, 10.084, 5.956], [8.231, 4.339, 5.304], [9.627, 1.326, 12.03], [5.116, 2.912, 7.73], [6.744, 0.899, 8.519], [8.33, 6.874, 9.791], [7.1, 5.345, 5.986], [7.702, 2.66, 7.031], [7.386, 6.855, 8.489], [2.732, 10.146, 10.157], [7.171, 6.848, 5.305], [2.296, 2.831, 9.929], [4.877, 5.798, 9.625], [2.477, 3.35, 12.724], [7.442, 3.114, 12.077], [4.106, 0.316, 9.596], [8.103, 7.198, 11.374], [6.764, 9.848, 11.083], [1.708, 10.411, 6.588], [7.702, 8.119, 7.522], [9.097, 1.572, 5.215], [4.572, 4.474, 14.548], [4.619, 5.798, 15.558], [4.488, 10.1, 8.185], [6.295, 1.896, 7.328], [1.747, 7.871, 10.029], [0.978, 3.299, 13.354], [5.653, 8.899, 6.011], [4.717, 10.113, 6.576], [10.487, 3.394, 6.518], [2.568, 3.862, 11.135], [2.674, 7.328, 11.313], [3.585, 8.314, 12.189], [4.7, 5.986, 23.785], [1.214, 6.015, 20.124], [4.859, 6.13, 17.57], [6.139, 9.489, 22.258], [0.095, 2.478, 18.137], [10.144, 9.694, 16.545], [3.682, 6.166, 19.392], [7.521, 0.623, 19.664], [2.459, 7.736, 19.637], [3.693, 2.398, 19.525], [6.717, 2.518, 20.009], [6.357, 6.008, 20.208], [2.259, 5.988, 23.733], [0.889, 2.488, 22.253], [9.951, 9.487, 23.784], [5.024, 0.738, 21.967], [4.076, 4.294, 17.909], [8.082, 4.433, 16.447], [3.792, 0.368, 17.586], [10.273, 7.738, 21.97], [5.044, 9.41, 18.35], [5.025, 7.736, 21.971], [1.232, 0.602, 18.108], [10.275, 4.238, 21.969], [10.194, 9.492, 18.578], [2.259, 2.488, 23.726], [7.479, 9.242, 15.479], [8.805, 4.236, 23.362], [6.142, 2.487, 22.263], [7.512, 4.415, 19.678], [9.951, 5.987, 23.784], [7.614, 7.652, 19.633], [3.628, 9.455, 19.811], [5.024, 4.236, 21.97], [2.3, 0.735, 21.771], [0.086, 7.541, 14.396], [0.89, 5.988, 22.258], [2.259, 9.491, 23.731], [3.552, 4.235, 23.359], [7.51, 2.49, 23.74], [7.552, 4.233, 21.778], [9.138, 0.971, 18.501], [2.746, 4.244, 19.504], [10.366, 5.964, 18.482], [7.552, 0.743, 21.778], [1.117, 2.383, 20.066], [7.551, 7.737, 21.777], [4.7, 9.486, 23.782], [3.553, 0.736, 23.356], [1.24, 4.253, 18.174], [6.139, 5.986, 22.26], [10.247, 2.265, 16.21], [3.554, 7.736, 23.36], [7.509, 9.491, 23.731], [6.254, 9.472, 20.113], [2.302, 4.239, 21.772], [1.079, 9.48, 20.145], [8.804, 7.737, 23.36], [9.953, 2.486, 23.782], [10.273, 0.737, 21.966], [8.718, 9.425, 19.942], [4.687, 3.118, 15.365], [4.7, 2.485, 23.785], [9.085, 3.846, 18.471], [1.072, 7.796, 18.146], [2.563, 0.778, 19.645], [7.51, 5.988, 23.733], [6.703, 4.993, 17.844], [8.881, 5.973, 19.876], [2.302, 7.737, 21.776], [0.889, 9.488, 22.256], [8.805, 0.737, 23.361], [6.065, 7.242, 14.136], [2.09, 9.642, 16.569], [1.036, 5.415, 14.433], [5.064, 2.385, 17.326], [0.348, 1.486, 14.248], [3.709, 8.04, 17.484], [7.566, 5.9, 15.319], [2.126, 0.177, 14.79], [9.842, 5.569, 16.605], [6.458, 0.395, 17.945], [7.173, 2.635, 16.523], [8.502, 1.635, 14.171], [6.206, 7.701, 18.124], [2.886, 10.25, 12.759], [8.153, 0.631, 16.193], [3.18, 4.504, 13.67], [8.906, 7.697, 15.801], [9.054, 7.726, 18.118]]}, "structure_after_r2SCAN": {"cell_angstrom": [10.5, 10.5, 29.0], "elements": "Si O O O O O O O O O Si O Si O O Si Si Si O O O O Si O O O O O Si O O Si O O O Si Si O O O O O O O O Si O Si O O Si Si Si O Si Si Si Si O O Si O O Si O O O Si O O Si O O O Hf Hf Hf O O Hf Hf O O O O Hf O O O Hf O O Hf O O O Hf O O Hf Hf Hf O Hf O O O O Hf O Hf O O O Hf Hf O O O O Hf O Hf O Hf O O O O Hf O O O O O O O Hf O O O O Hf Hf Na Dy Na Dy Dy O O O O O O O O Dy Dy O Dy O", "tags": "101111111000101100001001001001001111110001001000101111111000110011000111211211111111222211121212121221211221222221112122212122121222112111211222111111111111111111", "positions_angstrom": [[6.596, 4.472, 11.904], [1.604, 3.578, 8.625], [9.102, 1.607, 9.562], [1.139, 1.824, 10.447], [7.571, 5.773, 12.031], [7.889, 9.77, 9.865], [7.148, 0.428, 12.13], [5.813, 4.694, 10.458], [5.237, 10.304, 10.647], [5.848, 6.997, 8.988], [1.526, 3.075, 7.092], [8.261, 9.441, 5.361], [8.092, 1.675, 12.533], [1.726, 1.472, 7.027], [9.424, 7.637, 12.107], [0.4, 7.883, 12.812], [8.939, 3.014, 6.007], [4.393, 4.19, 7.034], [9.164, 0.213, 7.484], [5.529, 4.785, 5.976], [3.629, 1.881, 9.581], [5.599, 0.946, 6.189], [9.341, 0.075, 5.866], [0.9, 9.382, 12.479], [7.541, 5.536, 7.545], [2.897, 3.779, 6.428], [2.98, 1.897, 12.661], [0.413, 10.182, 5.604], [8.28, 0.438, 8.804], [1.46, 6.742, 12.217], [4.138, 5.215, 8.267], [7.196, 8.347, 5.993], [3.758, 6.283, 10.6], [6.893, 8.279, 11.618], [0.103, 10.028, 9.987], [10.278, 1.034, 10.514], [1.471, 9.313, 9.469], [5.633, 4.519, 13.188], [1.435, 9.415, 7.844], [3.192, 10.084, 5.956], [8.231, 4.339, 5.304], [9.637, 1.275, 11.989], [5.116, 2.912, 7.73], [6.744, 0.899, 8.519], [8.351, 6.869, 9.779], [7.1, 5.345, 5.986], [7.702, 2.66, 7.031], [7.386, 6.855, 8.489], [2.719, 10.148, 10.145], [7.171, 6.848, 5.305], [2.292, 2.816, 9.915], [4.895, 5.779, 9.608], [2.391, 3.388, 12.668], [7.471, 3.072, 11.946], [4.1, 0.307, 9.593], [8.097, 7.151, 11.369], [6.757, 9.805, 11.045], [1.708, 10.411, 6.588], [7.702, 8.119, 7.522], [9.097, 1.572, 5.215], [4.542, 4.368, 14.432], [4.676, 5.668, 15.439], [4.488, 10.1, 8.185], [6.295, 1.896, 7.328], [1.802, 7.839, 9.971], [0.887, 3.365, 13.275], [5.653, 8.899, 6.011], [4.717, 10.113, 6.576], [10.487, 3.394, 6.518], [2.525, 3.885, 11.087], [2.694, 7.29, 11.283], [3.577, 8.286, 12.178], [4.63, 5.848, 23.518], [1.148, 5.898, 19.866], [4.889, 5.988, 17.442], [6.069, 9.352, 21.992], [0.054, 2.366, 17.945], [10.027, 9.627, 16.312], [3.611, 6.037, 19.177], [7.44, 0.498, 19.402], [2.394, 7.606, 19.377], [3.618, 2.233, 19.31], [6.639, 2.386, 19.712], [6.263, 5.868, 19.909], [2.188, 5.85, 23.467], [0.818, 2.351, 21.986], [9.881, 9.35, 23.518], [4.954, 0.601, 21.7], [4.162, 4.133, 17.794], [8.147, 4.231, 16.176], [3.719, 0.219, 17.346], [10.203, 7.601, 21.704], [4.967, 9.272, 18.102], [4.955, 7.6, 21.705], [1.16, 0.471, 17.836], [10.204, 4.101, 21.702], [10.117, 9.384, 18.338], [2.188, 2.351, 23.46], [7.425, 9.067, 15.214], [8.734, 4.099, 23.095], [6.072, 2.35, 21.997], [7.45, 4.288, 19.402], [9.881, 5.85, 23.518], [7.563, 7.522, 19.377], [3.559, 9.318, 19.578], [4.954, 4.099, 21.704], [2.23, 0.598, 21.505], [0.268, 7.571, 14.383], [0.82, 5.851, 21.992], [2.188, 9.354, 23.465], [3.482, 4.098, 23.092], [7.439, 2.353, 23.474], [7.482, 4.096, 21.511], [9.076, 0.869, 18.284], [2.724, 4.106, 19.287], [10.309, 5.83, 18.261], [7.482, 0.606, 21.511], [1.042, 2.233, 19.827], [7.481, 7.6, 21.51], [4.629, 9.35, 23.516], [3.482, 0.599, 23.09], [1.247, 4.114, 17.943], [6.068, 5.849, 21.994], [10.135, 2.337, 16.018], [3.483, 7.599, 23.094], [7.439, 9.354, 23.465], [6.177, 9.35, 19.853], [2.232, 4.102, 21.506], [1.007, 9.354, 19.879], [8.734, 7.6, 23.094], [9.882, 2.349, 23.515], [10.203, 0.6, 21.7], [8.641, 9.301, 19.682], [4.595, 2.974, 15.19], [4.63, 2.348, 23.519], [9.089, 3.752, 18.275], [1.01, 7.689, 17.875], [2.493, 0.623, 19.392], [7.439, 5.851, 23.467], [6.778, 4.914, 17.554], [8.809, 5.859, 19.643], [2.232, 7.6, 21.51], [0.819, 9.35, 21.99], [8.735, 0.6, 23.095], [6.073, 7.151, 14.056], [1.98, 9.451, 16.334], [1.005, 5.338, 14.566], [5.039, 2.215, 17.131], [0.322, 1.514, 14.141], [3.653, 7.885, 17.276], [7.668, 5.698, 15.028], [2.011, 0.122, 14.638], [9.884, 5.44, 16.37], [6.415, 0.221, 17.664], [7.123, 2.494, 16.352], [8.471, 1.633, 14.08], [6.184, 7.6, 17.862], [2.861, 10.246, 12.682], [8.078, 0.461, 15.982], [3.126, 4.51, 13.613], [8.9, 7.564, 15.582], [9.007, 7.596, 17.868]]}, "notes_on_the_results": {"known_limit": "Where our DFT code holds a lanthanide's 4f shell in the core, it uses pslibrary's PAW files with an added f projector. That projector was set by agreement with VASP, so a repeat in VASP isn't wholly independent. "}, "run_times": ["melt and quench of 2 cells with the learned potential PET-MAD, 64 runs (162 atoms): 2,286 to 7,151 s each on 4 vCPUs (AMD EPYC, Intel Xeon).", "r²SCAN relaxation in our DFT code, 127 runs (162 atoms): 120 to 1,140 s each on 16 vCPUs (AMD EPYC, Intel Xeon).", "HSE06 single point in our DFT code, 4 runs (162 atoms): 818 to 1,476 s each on 16 vCPUs (Intel Xeon)."]}